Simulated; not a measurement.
{"formula": "Cs4Rb2ZnFeO5", "space_group": "Cm", "property": "effective masses", "method": {"name": "r²SCAN+U without spin–orbit coupling or phonons, as the bare bands' conductivity masses, averaged over each edge's carriers at 300 K", "program": "The DFT code and BoltzTraP2 26.3.1"}, "notes": ["A carrier's mass is the harmonic mean over directions.", "The distance to the next band is the least at one k-point, among the states within 0.1 eV of the edge.", "The moments are held in their order, which a real crystal may have lost at 300 K. Another order, even of nearly the same energy, can halve or double a heavy mass.", "Values are capped at 50 mₑ. A heavier mass is only rough, and the interpolation's noise can make it far too light.", "These masses can depend strongly on the U, and with the same U two codes differed by a quarter in one of our tests. Real carriers in such a crystal may hop as small polarons, which are left out.", "The remaining notes are on the crystal's structure and ground state.", "In our tests on oxides, the gap in r²SCAN with a U missed measured ones by 0.5 eV on average, and was about as often too wide as too narrow.", "r²SCAN+U can choose the wrong magnetic order, or give one to a crystal that really has none."], "caution": "Some of these results are doubtful; see the notes after them.", "structure": {"cell": {"a": 7.246, "b": 12.239, "c": 7.141, "beta": 93.13}, "sites": [["Cs", "2a", 0, 0, 0], ["Cs", "2a", 0.324, 0, 0.6289], ["Cs", "4b", 0.1533, 0.259, 0.3116], ["Rb", "4b", 0.1618, 0.2791, 0.8137], ["Zn", "2a", 0.4649, 0, 0.1185], ["Fe", "2a", 0.853, 0, 0.5078], ["O", "2a", 0.6618, 0, 0.3125], ["O", "4b", 0.3703, 0.1336, 0.0277], ["O", "4b", 0.4508, 0.3684, 0.6017]], "relaxed_in": "r²SCAN+U (U = 2.5 eV on Fe)", "starting_structure": "a calculated one from the Open Quantum Materials Database"}, "values": {"electron_mass_mₑ": 0.45, "electron_masses_by_direction_mₑ": {"along [10−1]": 0.54, "across that direction": 0.42}, "electron_density_of_states_mass_mₑ": 0.45, "effective_density_of_conduction_states_at_300_K_per_cm3": 7.5e+18, "distance_to_the_next_conduction_band_of_its_spin_eV": 0.75, "hole_mass_mₑ": 41, "hole_masses_by_direction_mₑ": {"along [101]": 15, "along b": "over 50", "along [10−1]": "over 50"}, "hole_density_of_states_mass_mₑ": 15, "effective_density_of_valence_states_at_300_K_per_cm3": 1.5e+21, "distance_to_the_next_valence_band_of_its_spin_eV": 0.02}, "ground_state": {"method": "r²SCAN+U", "program": "dft", "energy_above_hull_meV_per_atom": 4, "magnetic_order": "antiferromagnetic"}, "notes_on_the_results": {"notes": ["Holes: 14.6 mₑ along [101], 290 along b and 540 along [10−1], with a harmonic mean of 40.6. Their density-of-states mass, with all bands and valleys, is 15.3 mₑ. At the edge's own wavevector, the next band of its spin lies 0.11 eV lower. Among the states within 0.1 eV of the edge, that vertical distance falls to about 0.02 eV.", "The magnetic cell is twice as large as the crystal's primitive cell. That folds the bands, so the next band can be the same one, brought from another wavevector.", "The remaining notes are on the crystal's structure and ground state.", "The spins lie 7.1 Å or more apart and hardly couple, so they would be paramagnetic at all but the lowest temperatures."], "on_the_method": {"known_error": "We have no test on magnets or on bands as narrow as its holes', whose masses depend strongly on the functional and the U, and whose real carriers often hop as small polarons."}}, "run_times": {"this_property": ["r²SCAN+U single point with band energies, 6 runs (26 atoms, 64 k-points, spin-polarised): from 41 s (bands at 1 k-point) to 7.7 min (bands at 320 k-points) on 16 vCPUs, summing to 24 min.", "BoltzTraP2, band interpolation and Boltzmann transport (26 atoms, 8 bands, 362 irreducible k-points): 5 s on 4 vCPUs (Intel Xeon).", "Together these used 6.5 vCPU-hours."]}}